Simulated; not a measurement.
{"formula": "TaSn2", "space_group": "Fddd", "property": "core-level shift in X-ray photoemission", "of": {"line": "Sn 3d", "reference": "white tin, in space group 141"}, "method": {"name": "r²SCAN without spin–orbit coupling, with a core electron lifted to the Fermi level on one atom in a supercell of 36 atoms, and the valence electrons relaxed (ΔSCF). Our own script subtracts the reference crystal's result", "program": "VASP 6.6.1", "known_error": "In our tests on 43 lines of metals it missed the measured shifts by 0.3 eV on average, and Pd's and Pt's in intermetallics were about 0.6 too high."}, "notes": ["The sites of Sn are numbered as the structure lists them, and a value without a site is the mean over its atoms.", "A positive shift is a higher binding energy than the reference's. The initial-state part is from the level's depth in the ground state, and the screening part is positive where the hole is screened less well than in the reference. Satellites, vibrations and surfaces are left out.", "The level's depth is from the crystal's own cell, and the screening part from two runs of the supercell with the same settings, with the hole and without. There the hole's atom is a species of its own, and the others may have softer PAW files.", "The reference was calculated at its measured structure.", "The remaining notes are on the crystal's structure and ground state.", "r²SCAN puts grey tin, the reference for Sn, about 0.1 eV per atom too far below white tin, the metal (against the real difference in Mehl et al., arXiv:2010.07168). So a metal's formation energy can be about 0.1 eV too high for each Sn atom, as our fit to measured intermetallics also finds, with a wide scatter. That changes its energy above the hull only where elemental Sn is a competing phase."], "values": {"binding_energy_from_the_fermi_level_eV": 484.72, "binding_energy_shift_eV": -0.18, "initial_state_part_eV": -0.27, "screening_part_eV": 0.09, "binding_energy_from_the_fermi_level_by_site_eV": {"Sn1": 484.78, "Sn2": 484.66}, "binding_energy_shift_by_site_eV": {"Sn1": -0.12, "Sn2": -0.24}, "initial_state_part_by_site_eV": {"Sn1": -0.23, "Sn2": -0.31}, "screening_part_by_site_eV": {"Sn1": 0.1, "Sn2": 0.07}, "counted_from": "the Fermi level", "reference_counted_from": "the Fermi level"}, "structure": {"origin_choice": 2, "cell": {"a": 5.681, "b": 9.808, "c": 19.258}, "sites": [["Ta", "16g", 0.125, 0.125, 0.2525], ["Sn", "16f", 0.125, 0.2929, 0.125], ["Sn", "16g", 0.125, 0.125, 0.5437]], "relaxed_in": "r²SCAN", "starting_structure": "a measured one from the Crystallography Open Database"}, "ground_state": {"method": "r²SCAN", "program": "our DFT code", "energy_above_hull_meV_per_atom": 47, "magnetic_order": "none"}, "run_times": {"this_property": ["VASP, r²SCAN ground state with its core levels, 2 runs: 51 s (2 atoms, 4,320 k-points) and 5.0 min (12 atoms, 324 k-points) on 16 vCPUs (AMD EPYC).", "VASP, r²SCAN ΔSCF core-level binding energy from a ground state and a core-hole run, 3 runs: from 2.8 min (32 atoms, 3×3×3 k-mesh) to 8.7 min (36 atoms, 32 k-points) on 16 vCPUs, summing to 18 min.", "Together these used 6.5 vCPU-hours.", "Its runs, timed or not, include those on its reference."]}}